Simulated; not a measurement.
{"formula": "SrTiSiO5", "space_group": "C2/c", "property": "point defect", "of": {"defect": "Si vacancy"}, "method": {"name": "r²SCAN supercell at one k-point, searched from several starting structures in PBEsol, corrected for its size, and set against HSE06's band edges", "program": "VASP 6.6.1, with our DFT code for the band edges and the permittivity, and pydefect 0.10.1 for the correction"}, "notes": ["Charges from +4 to −4 were calculated, in a supercell of 80 atoms whose images lie 10.0 Å apart. There, at one mean-value k-point, away from Γ, VASP relaxed 69 defect structures with PBEsol, and then, with r²SCAN, the best at each charge that the defect held. A relaxation stops, often at its first step in the second functional, once it is predicted to gain under 4 meV more in the first or 8 meV in the second, and that gain is counted. One that runs out of steps may have up to 50 meV left. The size correction (after Kumagai and Oba) uses a static permittivity of 15 to over 200 by axis.", "At a charge of −2 or above, the vacancy's holes can bond the anions around it in many ways. So further starting structures brought those anions together, or moved one towards the empty site. The most promising new structures, if any, were also relaxed in r²SCAN, and count where it finds them clearly lower. A still lower one isn't ruled out.", "The remaining notes are on the crystal's structure and ground state.", "In a wide-gap oxide of Ti, V, Nb, Ta, Mo or W, the gap in r²SCAN is typically 0 to 15% below the measured edge of absorption, by our tests."], "structure": {"cell": {"a": 6.701, "b": 8.917, "c": 7.115, "beta": 113.64}, "sites": [["Sr", "4e", 0, 0.3314, 0.25], ["Ti", "4a", 0, 0, 0], ["Si", "4e", 0, 0.6858, 0.25], ["O", "4e", 0, 0.0611, 0.25], ["O", "8f", 0.0929, 0.2091, 0.6133], ["O", "8f", 0.1892, 0.4262, 0.9047]], "relaxed_in": "r²SCAN", "starting_structure": "a calculated one from the Alexandria database"}, "values": {"host_band_gap_eV": 4.52, "stable_charges": [4, 3, 2, 1, -2, -4], "transition_levels": [{"charges": "+4/+3", "above_valence_band_eV": 1.02, "below_conduction_band_eV": 3.5}, {"charges": "+3/+2", "above_valence_band_eV": 1.59, "below_conduction_band_eV": 2.93}, {"charges": "+2/+1", "above_valence_band_eV": 1.79, "below_conduction_band_eV": 2.73}, {"charges": "+1/-2", "above_valence_band_eV": 2.02, "below_conduction_band_eV": 2.5}, {"charges": "-2/-4", "above_valence_band_eV": 2.07, "below_conduction_band_eV": 2.45}], "formation_energy_with_fermi_level_at_valence_band_top_eV": {"+4": -1.4, "+3": -0.39, "+2": 1.2, "+1": 2.99, "0": 5.25, "-1": 7.36, "-2": 9.04, "-3": 11.37, "-4": 13.19}, "formation_energy_with_fermi_level_in_mid_gap_eV": 4.14, "growth_for_these_energies": {"favours_the_defect": "most", "chemical_potentials_from_elements_at_0_K_eV": {"Si": -7.01}, "in_equilibrium_with": ["O₂ gas at 1000 K and 1 bar", "solid SrSiO₃ from the Materials Project", "solid Sr₄Ti₅Si₄O₂₂ from the Materials Project", "solid SrTiO₃ from the Materials Project"]}, "opposite_growth": {"chemical_potentials_from_elements_at_0_K_eV": {"Si": -0.27}, "in_equilibrium_with": ["solid SrSiO₃ from the Materials Project", "solid Sr₄Ti₅Si₄O₂₂ from the Materials Project", "solid SiO₂ from the Materials Project", "solid TiSi from the Materials Project"], "adds_to_formation_energy_eV": 6.74}, "unpaired_electrons": {"+4": 2, "+3": 1, "+2": 0, "+1": 1, "-2": 0, "-4": 0}}, "ground_state": {"method": "r²SCAN", "program": "our DFT code", "energy_above_hull_meV_per_atom": 4, "magnetic_order": "none"}, "notes_on_the_results": {"notes": ["Aligned by the mean electrostatic potential, HSE06's valence-band top lies 0.75 eV below r²SCAN's, and its conduction-band bottom 0.45 eV above r²SCAN's, whose gap is 3.31 eV with the supercell's settings. Unless it is said below, a deep level stays put while those edges move, so its depth changes by that edge's shift.", "The level (+1/−2) takes more than one electron at once (negative U), and there the charge 0 lies 0.24 eV higher and −1 lies 0.33 eV higher. The level (−2/−4) takes more than one electron at once (negative U), and there the charge −3 lies 0.26 eV higher.", "At a charge of −4, its 4 nearest O (at first 1.64 Å away) move by 0.2 to 0.5 Å outwards. At a charge of −2, one O atom nearby moves 1.1 Å away from the site, and then has 1 O at 1.49 Å. At a charge of +1, with one unpaired electron and 76% of the atoms' spin on two O, one O atom nearby moves 1.9 Å, into the empty site, and then has 2 O at 1.36 Å. At a charge of +2, one O atom nearby moves 1.3 Å towards the site, and then has 2 O at 1.43 to 1.46 Å, while one other O atom moves 1.3 Å towards the site, and 4 atoms have between them formed 3 O–O bonds of 1.42 to 1.46 Å. At a charge of +3, with one unpaired electron and 93% of the atoms' spin on three O, one O atom nearby moves 1.7 Å, into the empty site, and then has 2 O at 1.36 Å, while one other O atom moves 1.2 Å away from the site, and 5 atoms have between them formed 3 O–O bonds of 1.36 to 1.47 Å.", "These energies put the crystal 4 meV per atom above its competing phases of other formulas, which is within the functional's error, so it is taken as level with them, which narrows the chemical potentials' range or fixes them.", "At a charge of +1 the defect can capture an electron from the conduction-band bottom, which frees 2.26 eV. Its luminescence isn't settled, since with the atoms held the charge of 0 didn't stay on the defect, so these numbers are only for information. The atoms then move, by 6.8 amu^½ Å in mass-weighted distance, and give 2.20 eV to phonons, so the emission peaks at 0.06 eV. Of that relaxation, 0.21 eV is the correction for the cell's size, mostly for the ions' polarisation beyond it. The motion and its forces are only those within the cell. By the forces that set off that motion, the phonons' mean energy is 15 meV, and so the Huang–Rhys factor is 145. That makes the band 0.43 eV wide at half its height in the cold, and 0.81 eV at 300 K. The two states' parabolas cross 0.00 eV up, which is the classical barrier to capture without light. Any error in HSE06's gap passes into these energies. This capture is at the level (+1/0), 2.26 eV above the valence-band top and 2.26 eV below the conduction-band bottom. That isn't among the levels above, since the state at a charge of 0 misses being stable by 0.24 eV where it comes nearest. In that state, with two unpaired electrons and 89% of the atoms' spin on two O, one O atom nearby moves 1.0 Å towards the site, and then has 1 O at 1.24 Å, while one other O atom moves 0.7 Å towards the site.", "O₂ is taken as no richer than at 1000 K and 1 bar, and all else is at 0 K. With the Fermi level less than 0.35 eV above the valence-band top, or less than 1.22 eV below the conduction-band bottom, its energy is below zero, so it would form until it had pushed the Fermi level back.", "By this method, the last hole at a charge of +4 is bound hardly more deeply, if at all, than one that traps itself in the perfect crystal, which gains 0.89 eV with its self-interaction avoided. So it may belong or pass to the host, and that charge may not be stable. The charge +2 is stable by only 0.10 eV, which is within this method's error, so it may not be stable at all. Its structure at a charge of +4 isn't described here, and may differ by bonds that are broken or made. Each charge's spin was chosen at a k-point that splits degenerate levels, and in PBEsol unless another came close there, so a higher one may be the true one. Only the nearest neighbours are listed, so longer bonds may be left out. In such a compound of Ti, HSE06's gap may be too wide as well as too narrow, and the levels' depths err with it. The edges' error also passes into the formation energies of charged states, and of those with a shallow or localised carrier."], "on_the_method": {"known_error": "This sort of defect wasn't checked systematically, but donors' levels deeper than 0.1 eV were 0.4 eV from measured ones on average, and anion vacancies' 0.6 eV; formation energies were 0.5 eV off for Schottky and Frenkel pairs, nearly all in halides, and a like calculation of neutral oxygen vacancies was 0.8 eV off."}}, "run_times": {"this_property": ["Our DFT code, r²SCAN single point (16 atoms, 48 k-points): 9 s on 4 vCPUs (AMD EPYC).", "Our DFT code, HSE06 single point with band energies (16 atoms, 30 k-points, bands at 5 k-points): 71 s on 16 vCPUs (AMD EPYC).", "Our DFT code, r²SCAN single point with band energies (16 atoms, 120 k-points, bands at 4 k-points): 14 s on 4 vCPUs (AMD EPYC).", "Our DFT code, r²SCAN DFPT Γ-point phonons, permittivity and Born charges with their ground state (16 atoms, 48 k-points, further k-points of its own for the field's response): 31 s on 16 vCPUs (AMD EPYC).", "Our DFT code, r²SCAN DFPT Γ-point phonons with their ground state (16 atoms, 192 k-points): 63 s on 16 vCPUs (AMD EPYC).", "pydefect, finite-size charge corrections, 65 runs: 2 to 4 s each on 4 vCPUs, summing to 3.0 min.", "Its runs, timed or not, include those on the perfect crystal, and any on an element, but not those behind its hull of competing phases."]}}